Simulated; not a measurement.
{"formula": "CrRh3As4", "space_group": "Pm", "property": "electric field gradients and quadrupole couplings", "method": {"name": "r²SCAN", "program": "dft", "known_error": "In our tests on 74 crystals, none a known magnet or with a U, 83 quadrupole couplings lay typically 10% from the measured ones, but small ones can be far off, and in four salts with nearly degenerate d orbitals Fe's Mössbauer splittings were mostly 1.6 to 3 times too large."}, "notes": ["The gradients are for atoms at rest. Vzz is the tensor's principal value of largest size. A coupling is the size of eQVzz/h, for the isotope's tabulated quadrupole moment Q (Stone, IAEA, INDC(NDS)-0833, 2021). A site's number counts its element's sites in the structure's order.", "The gradients are those of the magnetic state, whose order, uneven filling of the orbitals or slight distortion can give a site a gradient or an asymmetry that the structure's symmetry forbids. Where it makes a site's atoms differ, the largest is given. An NQR line leaves out the hyperfine field of that order, which would split it.", "The remaining notes are on the crystal's structure and ground state.", "r²SCAN puts the magnetic metals Cr, Fe and Co too low in energy beside many of their compounds, so one that has been made can seem unstable, most of all where that element is among its competing phases.", "r²SCAN can give a metal moments that are too large, or that the real one lacks, and can choose the wrong order."], "caution": "Some of these results are doubtful; see the notes after them.", "values": {"sites": {"Cr": {"Vzz_1e21_V_per_m2": -2.08, "asymmetry": 0.64, "isotope": "53Cr", "quadrupole_coupling_size_MHz": 7.55, "highest_NQR_line_MHz": 4.03}, "Rh1": {"Vzz_1e21_V_per_m2": -3.39, "asymmetry": 0.62}, "Rh2": {"Vzz_1e21_V_per_m2": 1.23, "asymmetry": 0.83}, "Rh3": {"Vzz_1e21_V_per_m2": -0.54, "asymmetry": 0.98}, "As1": {"Vzz_1e21_V_per_m2": -6.25, "asymmetry": 0.27, "Vzz_axis": "at 38° to its shortest bond (to Rh)", "isotope": "75As", "quadrupole_coupling_size_MHz": 47.0, "highest_NQR_line_MHz": 23.8}, "As2": {"Vzz_1e21_V_per_m2": -13.0, "asymmetry": 0.8, "Vzz_axis": "towards a neighbouring Cr", "isotope": "75As", "quadrupole_coupling_size_MHz": 98.1, "highest_NQR_line_MHz": 54.0}, "As3": {"Vzz_1e21_V_per_m2": 7.81, "asymmetry": 0.19, "Vzz_axis": "at 88° to its shortest bond (to Rh)", "isotope": "75As", "quadrupole_coupling_size_MHz": 58.7, "highest_NQR_line_MHz": 29.6}, "As4": {"Vzz_1e21_V_per_m2": 16.5, "asymmetry": 0.24, "Vzz_axis": "at 89° to its shortest bond (to Rh)", "isotope": "75As", "quadrupole_coupling_size_MHz": 124, "highest_NQR_line_MHz": 62.7}}}, "structure": {"cell": {"a": 5.601, "b": 3.649, "c": 6.12, "beta": 90.61}, "sites": [["Cr", "1a", 0, 0, 0], ["Rh", "1a", 0.4943, 0, 0.0902], ["Rh", "1b", 0.493, 0.5, 0.4961], ["Rh", "1b", 0.9949, 0.5, 0.6008], ["As", "1a", 0.1903, 0, 0.3783], ["As", "1a", 0.7011, 0, 0.7073], ["As", "1b", 0.3054, 0.5, 0.8771], ["As", "1b", 0.7986, 0.5, 0.21]], "relaxed_in": "r²SCAN", "starting_structure": "a calculated one from the Open Quantum Materials Database"}, "ground_state": {"method": "r²SCAN", "program": "dft", "energy_above_hull_meV_per_atom": 49, "magnetic_order": "antiferromagnetic"}, "notes_on_the_results": {"notes": ["By Löwdin's projections, As2's p orbital along the axis of Vzz holds 1.25 electrons, and the two across it 1.09 each on average; As3's p orbital along the axis of Vzz holds 1.12 electrons, and the two across it 1.19 each on average; As4's p orbital along the axis of Vzz holds 1.05 electrons, and the two across it 1.24 each on average. These counts move charge from anions to cations, so they compare only between sites with like neighbours, and to about 0.03 electron. In our tests an imbalance of under 0.2 electron followed the gradient poorly.", "At Cr, Rh1, Rh2 and Rh3, a coarser mesh of k-points may change the gradient by up to a quarter, or by 0.04 × 10²¹ V/m² where it is small.", "Where the asymmetry is near 1, Vzz's sign and axis say little."]}, "run_times": {"this_property": ["r²SCAN single point with electric field gradients, 2 runs (16 atoms, spin-polarised): 91 s (336 k-points) and 2.9 min (756 k-points) on 16 vCPUs (AMD EPYC).", "r²SCAN single point (16 atoms, 336 k-points, spin-polarised): 65 s on 16 vCPUs (AMD EPYC).", "Together these used 87 vCPU-minutes."]}}